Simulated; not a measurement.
{"formula": "Sr2CaO3", "space_group": "P-3m1", "property": "orbital make-up of the electronic states", "method": {"name": "r²SCAN, with Löwdin's projections of the states", "program": "our DFT code", "known_error": "In our tests on 61 crystals, our DFT code and VASP agreed within 0.05 eV on a centre and 1 point on a share nine times in ten, but another choice of orbitals often changes a share by 10 to 60% of itself, and typically moves a centre by 0.1 eV, or by 0.3 for an early metal's d and 0.7 for a metal's p."}, "notes": ["Our DFT code projects the states on free atoms' orbitals, made orthogonal by Löwdin's method, and our own script averages over energy, so counts and shares are approximate.", "A shell's centre is the mean energy of the middle 80% of its filled states, over all its element's atoms, and its marks are the means around their 10% and 90% points. Its count includes its share of the bonds, so a formally empty shell has one too.", "What a shell has below the lowest energy that is counted, as in the 2s bands of N, O and F, is left out, so its count can be short.", "Energies are from the valence-band top, and states are counted down to −12 eV. A shell may have gaps between its marks, so its centre is a mean and needn't be a level. Weight in a distant band can pull a mark far out, and the centre too.", "The shares of the highest filled and the lowest empty state are means over any states that are degenerate with them. Those within 0.3 eV can differ, since a flatter band nearby can outweigh that state.", "The rest of the states lies in shells that aren't named, such as most elements' outer s, or in no orbital, as between the atoms. Most metals' empty p shells aren't projected on, so their neighbours' counts and shares take in part of that weight.", "The empty d shells of Sr and Ca are projected on for the shares, and not for the counts.", "The d shells of Sr and Ca are wide enough to take in part of the neighbours' states, so their weight in the filled states can be too high.", "The remaining notes are on the crystal's structure and ground state.", "The gap in r²SCAN is typically 20 to 30% too narrow, by our tests."], "structure": {"cell": {"a": 3.561, "c": 8.746}, "sites": [["Sr", "2d", "1/3", "2/3", 0.327], ["Ca", "1a", 0, 0, 0], ["O", "1b", 0, 0, 0.5], ["O", "2d", "1/3", "2/3", 0.8459]], "relaxed_in": "r²SCAN", "starting_structure": "a calculated one from the Open Quantum Materials Database"}, "values": {"filled_shells": {"O 2p": {"electrons_per_atom": 5.4, "centre_eV": -0.86, "lower_mark_eV": -1.6, "upper_mark_eV": -0.3}}, "shares_within_0.3_eV_of_the_valence_band_top_percent": {"O 2p": 93, "Sr 4d": 3, "Ca 3d": 1, "the rest": 3}, "shares_within_0.3_eV_of_the_conduction_band_bottom_percent": {"Sr 4d": 73, "Ca 3d": 24, "O 2p": 2, "the rest": 1}, "shares_of_the_highest_filled_state_percent": {"O 2p": 97, "the rest": 2}, "shares_of_the_lowest_empty_state_percent": {"Sr 4d": 74, "Ca 3d": 25, "O 2p": 1}}, "ground_state": {"method": "r²SCAN", "program": "our DFT code", "energy_above_hull_meV_per_atom": 25, "magnetic_order": "none"}, "run_times": {"this_property": ["Our DFT code, r²SCAN single point with density of states, 2 runs (6 atoms, 192 k-points, 2,268-point k-mesh for the density of states): 13 to 14 s each on 4 vCPUs (AMD EPYC).", "Of these, the runs added for the analysis of the shells (methods run: r²SCAN) used 52 vCPU-seconds.", "Of these, the runs added for the analysis of the band edges (methods run: r²SCAN) used 56 vCPU-seconds.", "A calculation may also rest on runs that weren't added for it."]}}